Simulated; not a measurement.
{"formula": "Sr2Sn", "space_group": "Fm-3m", "property": "effective masses", "method": {"name": "r²SCAN without spin–orbit coupling or phonons, as the bare bands' conductivity masses, averaged over each edge's carriers at 300 K", "program": "The DFT code and BoltzTraP2 26.3.1", "known_error": "In our tests against HSE06 with spin–orbit coupling, r²SCAN's mean masses were 8% off for the electrons of 12 semiconductors and 13% off for the holes of nine, which were mostly too light."}, "notes": ["The distance to the next band is the least at one k-point, among the states within 0.1 eV of the edge.", "Spin–orbit coupling on its heavy atoms can change the masses markedly.", "Spin–orbit coupling splits a degenerate valence top, and in our tests on nine cubic crystals made the holes' density-of-states mass 1.8 times lighter."], "structure": {"cell": {"a": 8.009}, "sites": [["Sr", "8c", 0.25, 0.25, 0.25], ["Sn", "4a", 0, 0, 0]], "relaxed_in": "r²SCAN", "starting_structure": "a calculated one from the Alexandria database"}, "values": {"electron_mass_mₑ": 0.6, "electron_density_of_states_mass_mₑ": 1.2, "effective_density_of_conduction_states_at_300_K_per_cm3": 3.3e+19, "conduction_bottom_at": "X", "distance_to_the_next_conduction_band_eV": 1.04, "hole_mass_mₑ": 1.7, "hole_density_of_states_mass_mₑ": 7.5, "effective_density_of_valence_states_at_300_K_per_cm3": 5.2e+20, "valence_top_at": "X", "distance_to_the_next_valence_band_eV": 0.0}, "ground_state": {"method": "r²SCAN", "program": "dft", "energy_above_hull_meV_per_atom": 16, "magnetic_order": "none"}, "notes_on_the_results": {"notes": ["Two bands meet at the valence top, to within 5 meV.", "The remaining notes are on the crystal's structure and ground state.", "The crystal lies 16 meV per atom above another structure of this formula, a measured one (COD 1528200) in space group Pnma.", "At its size, the gap in r²SCAN is typically 20 to 40% too narrow, by our tests, and can be under half the real one."]}, "run_times": {"this_property": ["r²SCAN single point with band energies, 7 runs (3 atoms, 6×6×6 k-mesh): from 6 s (bands at 1 k-point) to 16 s (bands at 320 k-points) on 4 vCPUs (AMD EPYC), summing to 68 s.", "BoltzTraP2, band interpolation and Boltzmann transport (3 atoms, 3 bands, 415 irreducible k-points): 14 s on 4 vCPUs (Intel Xeon).", "Together these used 5.5 vCPU-minutes."]}}